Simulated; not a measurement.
{"formula": "Zr4Pt2In5", "space_group": "P2/m", "property": "relaxed structure and formation energy", "method": {"name": "r²SCAN", "program": "dft", "known_error": "On alloys and other crystals with few anions or none in our tests, it missed measured formation enthalpies by 0.05 eV per atom and volumes by 1.5% on average. Its competing phases and elements may have used any of our builds. Put on one zero, their energies agreed within 0.13 meV per atom in nine of ten, but about one magnetic run in fifty ended in another state."}, "notes": ["The values with spin–orbit coupling rest on a further run, with no atom moved. All the others leave it out.", "The hull is built from a list of measured and predicted phases of these elements, in the same method. Most of those were relaxed by a learned potential and then loosely by DFT, which in a few left the potential's cell as it was.", "In our tests the cohesive energies of 22 transition metals missed by 0.4 eV per atom on average, and a compound carries its elements' errors in proportion.", "The states at the Fermi level are averaged over about 0.1 eV.", "A label such as Zr1 counts that element's sites, in the structure's order.", "The formation energy is relative to ω-Zr (lower in r²SCAN than its usual form), fcc Pt and tetragonal In.", "Our list of phases has no other structure of this formula, so none was compared."], "values": {"formation_energy_eV_per_atom": -0.654, "energy_above_hull_meV_per_atom": 47, "cohesive_energy_eV_per_atom": 4.85, "band_gap_eV": 0.0, "states_at_fermi_level_per_eV_per_atom": 0.47, "unenhanced_sommerfeld_coefficient_mJ_per_K2_per_mol_of_atoms": 1.1, "density_g_per_cm3": 9.38, "volume_Å3_per_atom": 21.4, "magnetic_order": "none", "formation_energy_with_spin_orbit_eV_per_atom": -0.654, "band_gap_with_spin_orbit_eV": 0.0, "states_at_fermi_level_with_spin_orbit_per_eV_per_atom": 0.47, "dimensions_of_bonding": 3, "is_polar": false, "nearest_neighbours_Å": {"Pt–Pt": 2.74, "Zr–Pt": 2.75, "Pt–In": 2.84, "In–In": 2.95}, "neighbours": {"Zr1": "4 Pt (2 at 2.81 and 2 at 2.87 Å), 6 In (2 at 3.14, 2 at 3.20 and 2 at 3.22 Å) and 2 Zr at 3.34 Å", "Zr2": "2 Pt at 2.75 Å (75° apart), 8 In at 3.11 to 3.27 Å and 2 Zr at 3.34 Å", "Pt": "1 Pt at 2.74 Å, 6 Zr (2 at 2.75, 2 at 2.81 and 2 at 2.87 Å) and 2 In at 2.84 and 2.89 Å", "In1": "6 In (2 at 2.95, 2 at 3.03 and 2 at 3.34 Å) and 4 Zr at 3.12 Å", "In2": "1 Pt at 2.89 Å, 5 In at 3.03 to 3.38 Å and 6 Zr (2 at 3.14, 2 at 3.20 and 2 at 3.27 Å)", "In3": "1 Pt at 2.84 Å, 5 In at 2.95 to 3.52 Å and 6 Zr (2 at 3.11, 2 at 3.15 and 2 at 3.22 Å)"}, "lowest_mixture_of_other_formulas": [{"formula": "ZrIn2", "space_group": "I4_1/amd", "share_of_atoms": 0.545, "formation_energy_eV_per_atom": -0.4, "structure_is_from": "the Materials Project"}, {"formula": "Zr2Pt2In", "space_group": "P4_2/mnm", "share_of_atoms": 0.455, "formation_energy_eV_per_atom": -1.063, "structure_is_from": "our own calculations"}], "energy_above_that_mixture_meV_per_atom": 47}, "structure": {"cell": {"a": 7.537, "b": 3.344, "c": 9.366, "beta": 94.39}, "sites": [["Zr", "2m", 0.2735, 0, 0.5627], ["Zr", "2m", 0.3168, 0, 0.1396], ["Pt", "2n", 0.4235, 0.5, 0.3627], ["In", "1b", 0, 0.5, 0], ["In", "2n", 0.0398, 0.5, 0.3248], ["In", "2n", 0.3353, 0.5, 0.8563]], "relaxed_in": "r²SCAN", "before_relaxation": {"source": "a calculated one, made by putting other elements into a structure from the Materials Project or the Crystallography Open Database and relaxing it with the learned potential PET-OMat", "space_group": "P2/m", "cell": {"a": 7.63, "b": 3.383, "c": 9.372, "beta": 94.13}, "sites": [["Zr", "2m", 0.2817, 0, 0.5676], ["Zr", "2m", 0.3061, 0, 0.1441], ["Pt", "2n", 0.4207, 0.5, 0.3636], ["In", "1b", 0, 0.5, 0], ["In", "2n", 0.0347, 0.5, 0.3301], ["In", "2n", 0.3444, 0.5, 0.8628]]}}, "notes_on_the_results": {"notes": ["DFT reaches this structure both by itself and after a learned potential has taken the relaxation's first steps. No distortion of lower symmetry was looked for, except any that an order of spins or orbitals brings, so the crystal may be unstable against one.", "No lower state came from starting with parallel or opposed spins."]}, "run_times": {"relaxation_and_ground_state": ["The learned potential PET-MAD, first guess at the structure, which DFT may not use (11 atoms): 13 s on 4 vCPUs (AMD EPYC).", "r²SCAN single point, 6 runs (11 atoms): from 15 s (140 k-points, light settings) to 21 s (48 k-points, spin-polarised) on 4 vCPUs (AMD EPYC), summing to 1.7 min.", "r²SCAN single point, 9 runs: from 10 s to 25 s (both of those: 11 atoms, 140 k-points, spin-polarised, light settings) on 16 vCPUs (AMD EPYC), summing to 2.5 min.", "r²SCAN relaxation, 2 runs (11 atoms): 10 s (72 k-points, 4 steps) and 16 s (160 k-points, 6 steps) on 16 vCPUs (AMD EPYC).", "r²SCAN single point with band energies (11 atoms, 192 k-points, bands at 265 k-points): 14 s on 16 vCPUs (AMD EPYC).", "r²SCAN single point with density of states (11 atoms, 108 k-points, 864-point k-mesh for the density of states): 11 s on 16 vCPUs (AMD EPYC).", "r²SCAN+SOC single point with density of states (11 atoms, 108 k-points, 864-point k-mesh for the density of states): 58 s on 16 vCPUs (AMD EPYC).", "Together these used 76 vCPU-minutes."]}}